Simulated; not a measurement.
{"formula": "SrCa2F7", "space_group": "C2/m", "property": "relaxed structure and formation energy", "method": {"name": "r²SCAN", "program": "dft", "known_error": "On oxides and halides in our tests, it missed measured formation enthalpies by 0.07 eV per atom and volumes by 1% on average. Its competing phases and elements may have used any of our builds. Put on one zero, their energies agreed within 0.13 meV per atom in nine of ten, but about one magnetic run in fifty ended in another state."}, "notes": ["A learned potential took the relaxation's first steps, and DFT finished it. No distortion of lower symmetry was looked for, except any that an order of spins or orbitals brings, so the crystal may be unstable against one.", "The hull is built from a list of measured and predicted phases of these elements, in the same method. Most of those were relaxed by a learned potential and then loosely by DFT, which in a few left the potential's cell as it was.", "A label such as F1 counts that element's sites, in the structure's order.", "The formation energy is relative to fcc Sr (ferromagnetic in r²SCAN, unlike the real metal; the moments lower that metal by about 8 meV per Sr atom), fcc Ca and F₂ molecules.", "Our list of phases has no other structure of this formula, so none was compared.", "Its gap is called direct or indirect in the zone of the magnetic cell, which is twice as large as the crystal's primitive cell and folds its bands.", "Where the moments lie on non-metals, the gap in r²SCAN can be far narrower than a hybrid functional's.", "r²SCAN can choose the wrong magnetic order, or give one to a crystal that really has none."], "caution": "Some of these results are doubtful; see the notes after them.", "structure": {"cell": {"a": 6.816, "b": 3.944, "c": 10.935, "beta": 93.51}, "sites": [["Sr", "2a", 0, 0, 0], ["Ca", "4i", 0.3635, 0, 0.2996], ["F", "2d", 0, 0.5, 0.5], ["F", "4i", 0.022, 0, 0.2304], ["F", "4i", 0.2908, 0, 0.6395], ["F", "4i", 0.3418, 0, 0.084]], "relaxed_in": "r²SCAN", "before_relaxation": {"source": "a calculated one from the Alexandria database", "space_group": "R-3m", "cell": {"a": 4.014, "c": 33.601}, "sites": [["Sr", "3a", 0, 0, 0], ["Ca", "6c", 0, 0, 0.4326], ["F", "3b", 0, 0, 0.5], ["F", "6c", 0, 0, 0.0754], ["F", "6c", 0, 0, 0.2177], ["F", "6c", 0, 0, 0.3608]]}}, "values": {"formation_energy_eV_per_atom": -3.754, "energy_above_hull_meV_per_atom": 70, "cohesive_energy_eV_per_atom": 4.97, "band_gap_eV": 1.69, "gap_is_direct": true, "least_direct_gap_eV": 1.69, "density_g_per_cm3": 3.4, "volume_Å3_per_atom": 14.67, "magnetic_order": "antiferromagnetic", "kind_of_order_is_decided_in_this_method": false, "net_moment_μB_per_formula_unit": 0.0, "dimensions_of_bonding": 3, "is_polar": false, "nearest_neighbours_Å": {"F–F": 2.15, "Ca–F": 2.33, "Sr–F": 2.45}, "neighbours": {"Sr": "8 F (6 at 2.45 and 2 at 2.51 Å) [SrF₈ cube]", "Ca": "8 F at 2.33 to 2.41 Å [distorted CaF₈ cube]", "F1": "2 F at 2.15 Å and 2 Ca at 2.33 Å", "F2": "3 Ca (2 at 2.39 and 1 at 2.40 Å) and 1 Sr at 2.51 Å", "F3": "1 F at 2.15 Å and 3 Ca (2 at 2.35 and 1 at 2.41 Å)", "F4": "1 Ca at 2.35 Å and 3 Sr at 2.45 Å"}, "shortest_distances_of_other_pairs_Å": {"Sr–Sr": 3.94, "Ca–Ca": 3.94, "Sr–Ca": 3.98}, "lowest_mixture_of_other_formulas": [{"formula": "CaF2", "space_group": "Fm-3m", "share_of_atoms": 0.6, "formation_energy_eV_per_atom": -4.245, "structure_is_from": "the Materials Project"}, {"formula": "SrF2", "space_group": "Fm-3m", "share_of_atoms": 0.3, "formation_energy_eV_per_atom": -4.24, "structure_is_from": "the Materials Project"}, {"formula": "F2", "space_group": "C2/c", "share_of_atoms": 0.1, "formation_energy_eV_per_atom": -0.048, "structure_is_from": "the Materials Project"}], "energy_above_that_mixture_meV_per_atom": 70}, "notes_on_the_results": {"notes": ["The crystal's relaxation began in space group R-3m with 10 atoms in the primitive cell, and didn't keep that symmetry.", "Through its 8 F, Sr shares edges with 6 Sr and 6 Ca. Through its 8 F, Ca shares edges with 3 Sr and 6 Ca, and a corner with 1 Ca.", "The magnetic order is undecided, since the lowest states are too close to rank with confidence.", "The gap depends on the order: in r²SCAN and on the same k-points, another state, with a net moment of 1.0 μB per formula unit, has a gap that is 0.16 eV narrower.", "Against the structure on which the magnetic orders were first compared, the lowest one's relaxation strains the crystal by up to 8.3% and shifts atoms by up to 0.55 Å."]}, "run_times": {"relaxation_and_ground_state": ["The learned potential PET-MAD, first guess at the structure, which DFT may not use (10 atoms): 14 s on 4 vCPUs (Intel Xeon).", "r²SCAN single point, 7 runs: from 7 s (10 atoms, 100 k-points, spin-polarised) to 27 s (10 atoms, 128 k-points, spin-polarised, light settings) on 4 vCPUs, summing to 98 s.", "r²SCAN single point, 9 runs (spin-polarised): from 5 s (20 atoms, 64 k-points, light settings) to 37 s (20 atoms, 392 k-points) on 16 vCPUs (AMD EPYC), summing to 2.1 min.", "r²SCAN relaxation, 3 runs (spin-polarised): from 9 s (20 atoms, 60 k-points, 2 steps) to 23 s (20 atoms, 60 k-points, 11 steps) on 16 vCPUs (AMD EPYC), summing to 45 s.", "r²SCAN single point with band energies, 2 runs (20 atoms, 392 k-points, spin-polarised): 32 s (bands at 5 k-points) and 38 s (bands at 74 k-points) on 16 vCPUs (AMD EPYC).", "Together these used 71 vCPU-minutes."]}}